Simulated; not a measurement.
{"formula": "Ba2InO3Br", "space_group": "P4/nmm", "property": "elastic stiffness", "method": {"name": "r²SCAN, from the stresses under strains of about 1% with the atoms relaxed, at 0 K", "program": "dft", "known_error": "In our tests of r²SCAN on semiconductors and insulators without moments, the bulk modulus was typically 6% from the measured one (167 crystals), and the shear modulus 4%, mostly too high (57)."}, "notes": ["The constants are the independent ones, in Voigt's notation, with x along a and y in the plane of a and b.", "The first three moduli are a polycrystal's, as Hill's means of Reuss's and Voigt's bounds, and they give the sound speeds and the Debye temperature. The hydrostatic bulk modulus is a single crystal's, in the limit of zero pressure. The minimum conductivity is Cahill's estimate of what vibrations alone would carry in the same solid fully disordered, at high temperature, and isn't the crystal's.", "An elastically stable crystal can still have unstable vibrations.", "The remaining notes are on the crystal's structure and ground state.", "The gap in r²SCAN is typically 20 to 30% too narrow, by our tests."], "values": {"bulk_modulus_GPa": 56.2, "shear_modulus_GPa": 32.7, "young_modulus_GPa": 82.2, "poisson_ratio": 0.26, "elastically_stable": true, "elastic_constants_GPa": {"C11": 119, "C12": 65.8, "C13": 32.5, "C33": 57.8, "C44": 30.3, "C66": 58.7}, "density_g_per_cm3": 6.06, "hydrostatic_bulk_modulus_GPa": 50.3, "bulk_modulus_bounds_GPa": [50.3, 62.0], "shear_modulus_bounds_GPa": [30.5, 34.9], "universal_anisotropy_index": 0.96, "bulk_over_shear_modulus": 1.72, "young_moduli_along_x_y_z_GPa": [78.8, 78.8, 46.4], "linear_compressibilities_along_x_y_z_per_TPa": [2.94, 2.94, 14.0], "longitudinal_sound_speed_km_per_s": 4.06, "transverse_sound_speed_km_per_s": 2.32, "mean_sound_speed_km_per_s": 2.58, "debye_temperature_K": 282, "minimum_lattice_thermal_conductivity_W_per_m_K": 0.65}, "structure": {"origin_choice": 2, "cell": {"a": 4.26, "c": 15.612}, "sites": [["Ba", "2c", 0.25, 0.25, 0.0912], ["Ba", "2c", 0.25, 0.25, 0.3374], ["In", "2c", 0.25, 0.25, 0.7947], ["O", "2c", 0.25, 0.25, 0.9284], ["O", "4f", 0.75, 0.25, 0.2277], ["Br", "2c", 0.25, 0.25, 0.5779]], "relaxed_in": "r²SCAN", "starting_structure": "a calculated one from the Materials Project"}, "ground_state": {"method": "r²SCAN", "program": "dft", "energy_above_hull_meV_per_atom": 0, "magnetic_order": "none"}, "run_times": {"this_property": ["r²SCAN relaxation in a fixed cell for the elastic constants, 4 runs (14 atoms, 64 k-points): from 11 s (5 steps) to 22 s (6 steps) on 16 vCPUs (AMD EPYC), summing to 60 s.", "r²SCAN relaxation in a fixed cell for the elastic constants (14 atoms, 64 k-points, 4 steps): 20 s on 4 vCPUs (AMD EPYC).", "Together these used 17 vCPU-minutes."]}}